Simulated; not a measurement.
{"molecule": "Si(NMe2)(OMe)", "what": "The cross section and rate for the ionisation of (dimethylamido)(methoxo)silicon by electrons, with its polarisability, in the gas", "formula": "C3H9NOSi", "ligands": {"NMe2": "dimethylamido", "OMe": "methoxo"}, "about": "Each species is calculated as one molecule in vacuum, in its lowest form found. Molecules are chosen to fill series, and some have never been made.", "series": ["The ions of Si(OMe)X, in the gas", "The ions of Si(NMe2)X, in the gas", "The ions of Si(NMe2)ₙ(OMe), in the gas", "The ions of Si(NMe2)₂₋ₙ(OMe)ₙ, in the gas", "The ions of Si(NMe2)(OMe)ₙ, in the gas"], "method": {"structure": "The lowest form found of the neutral, a singlet, from starts that the learned potential OrbMol-v2 proposed. It was relaxed in ωB97X-D3(BJ), in PySCF.", "cross_section": "The binary-encounter-Bethe (BEB) model of Kim and Rudd (Phys. Rev. A 50, 3954), a formula with no fitted constant, on the binding and kinetic energies of Hartree–Fock orbitals from PySCF 2.15.1. Those are in def2-TZVP. The level with the largest share (95%) of the orbital that ωB97X-D3(BJ)'s ion lacks is moved to ωB97M-V's vertical ionisation energy, as is any that lies above that, and the others keep Hartree–Fock's energies, which are often too deep. The rates depend strongly on those levels, so they're rougher than the peak. It's the total over all the ions that a collision gives, but leaves out excitation followed by autoionisation. Orbitals of like energies are listed together. Atoms beyond Ne have that basis uncontracted, and SBKJC core potentials, after Huo and Kim (Chem. Phys. Lett. 319, 576). Ionisation from those cores is left out.", "on_G₀W₀'s_levels": "The same sum, on ωB97X-D3(BJ)'s orbitals in that basis, with their binding energies from PySCF's G₀W₀ (density-fitted, by analytic continuation), and with no level moved. Each estimates a band of the photoelectron spectrum, without spin–orbit coupling, though beyond about 20 eV a real band often breaks up into satellites. Levels that DFT puts deeper than 40 eV only keep DFT's energies, and are marked so. A level's make-up is Löwdin's, in the free atoms' orbitals.", "dipole_and_polarisability": "ωB97M-V without its VV10 term, in PySCF, with all electrons in x2c-TZVPPall and diffuse functions. The polarisability is the electronic part alone, from the dipole in small static fields."}, "checks_against_measurements": ["On 13 measured peak cross sections of main-group molecules (etchants, CO2 and halides of Si, Ga, Ge and Sn), BEB on Hartree–Fock's levels is off by a mean of 1.54 Å² (20.6%), and it misses the limits that were set beforehand (20% in values, 50% in their differences, and 85% of those with the right sign). Its mean signed error is -9.8%, and its largest is 3.71 Å². Its differences between related molecules are 38% off, and 10 of the 11 that are clearly not zero have the right sign. On those 13, BEB on G₀W₀'s levels is off by 22.7%, and misses the limits too. On 7 more (alcohols, oxides of nitrogen and C2H2), which are too few to judge, the two are off by 12.5% and 20.6%, or 16.1% and 19.5% with a rough value for SiMe4.", "The rates, and the cross sections away from the peak, aren't checked.", "On 240 measured photoelectron bands up to 20 eV, of 50 small closed-shell molecules with no metal (matched in order), G₀W₀ is off by a mean of 0.24 eV (1.6%) and at most 1.0 eV, which passes the limit of 3% that was set beforehand. On 58 measured first bands of closed shells, many with heavy atoms, G₀W₀ is off by a mean of 0.15 eV (1.3%) and at most 0.5 eV, which passes the limit of 3% that was set beforehand. Radicals' aren't checked.", "On 16 measured polarisabilities (of hydrides, halides, three metallocenes and OsO4), ωB97M-V is off by a mean of 0.31 Å³ (3.6%), which passes the limit of 6% that was set beforehand, as do its trends. It had no case like this one, so this counts as unchecked."], "vertical_ionisation_energy_eV": {"ωB97M-V": 8.66, "PBE0-D3(BJ)": 8.44, "r²SCAN-D4": 8.3, "B2GP-PLYP-D3(BJ)": 8.49, "CCSD(T)": 8.63}, "Hartree–Fock_orbitals_[binding_eV,kinetic_eV,electrons]": [[8.9, 20.9, 2, "moved to the ionisation energy"], [9.9, 40.2, 2], [12.6, 46.6, 2], [13.0, 44.6, 2], [14.1, 34.0, 4], [14.7, 27.4, 2], [15.9, 41.2, 2], [16.9, 30.5, 4], [16.9, 36.7, 2], [17.7, 34.6, 2], [19.0, 37.0, 2], [23.2, 37.8, 2], [25.1, 40.5, 2], [25.9, 37.0, 2], [32.6, 47.0, 2], [36.6, 68.7, 2], [306.4, 436.0, 6], [423.1, 601.8, 2], [559.1, 794.4, 2]], "BEB_cross_section_Å²": {"10 eV": 0.335, "12 eV": 1.05, "15 eV": 2.34, "20 eV": 5.35, "30 eV": 10.1, "50 eV": 14.1, "70 eV": 15.0, "100 eV": 14.6, "200 eV": 11.6, "500 eV": 6.85, "1000 eV": 4.16}, "its_peak": {"eV": 75, "Å²": 15.0}, "BEB_rate_coefficient_for_Maxwellian_electrons_m³_per_s": {"kT = 2 eV": {"value": 5.2e-16, "with_the_methods'_highest_and_lowest_ionisation_energies": [5.2e-16, 6.2e-16]}, "kT = 3 eV": {"value": 3.6e-15, "with_the_methods'_highest_and_lowest_ionisation_energies": [3.6e-15, 4e-15]}, "kT = 5 eV": {"value": 2.1e-14, "with_the_methods'_highest_and_lowest_ionisation_energies": [2.1e-14, 2.2e-14]}, "kT = 10 eV": {"value": 1e-13, "with_the_methods'_highest_and_lowest_ionisation_energies": [1e-13, 1.1e-13]}}, "on_G₀W₀'s_levels": {"G₀W₀_levels_[binding_eV,kinetic_eV,electrons,make-up]": [[8.8, 25.3, 2, "40% Si 3s, 34% Si 3p"], [9.1, 42.5, 2, "61% N 2p"], [11.4, 47.1, 2, "56% O 2p"], [11.9, 47.0, 2, "42% O 2p, 21% H 1s"], [13.3, 34.6, 4, "44% C 2p, 29% H 1s"], [14.0, 28.1, 2, "59% C 2p, 38% H 1s"], [14.8, 42.2, 2, "42% C 2p, 23% O 2p"], [15.6, 32.2, 2, "49% C 2p, 24% H 1s"], [15.7, 27.4, 2, "49% C 2p, 23% H 1s"], [15.7, 35.6, 2, "42% C 2p"], [16.2, 34.6, 2, "39% C 2p, 22% O 2p"], [17.4, 36.1, 2, "27% C 2p, 22% O 2p"], [20.7, 38.9, 2, "29% H 1s, 25% C 2s"], [22.4, 41.8, 2, "37% C 2s, 29% H 1s"], [23.0, 38.2, 2, "47% C 2s, 30% H 1s"], [27.8, 47.8, 2, "45% N 2s, 23% C 2s"], [30.9, 68.6, 2, "65% O 2s"], [280.4, 435.6, 6, "99% C 1s", "DFT's"], [392.0, 601.4, 2, "100% N 1s", "DFT's"], [522.8, 793.8, 2, "100% O 1s", "DFT's"]], "BEB_cross_section_Å²": {"10 eV": 0.379, "12 eV": 1.14, "15 eV": 2.76, "20 eV": 6.36, "30 eV": 11.6, "50 eV": 15.9, "70 eV": 16.7, "100 eV": 16.2, "200 eV": 12.8, "500 eV": 7.51, "1000 eV": 4.55}, "its_peak": {"eV": 73, "Å²": 16.7}, "BEB_rate_coefficient_for_Maxwellian_electrons_m³_per_s": {"kT = 2 eV": 5.9e-16, "kT = 3 eV": 4.1e-15, "kT = 5 eV": 2.4e-14, "kT = 10 eV": 1.2e-13}, "agreement": "Its first level, at 8.79 eV, is 2% above ωB97M-V's vertical ionisation energy. Its peak is 12% above that on Hartree–Fock's levels, and its rate at kT = 3 eV is 15% above theirs."}, "in_ωB97M-V": {"dipole_moment_D": 0.69, "mean_polarisability_Å³": 12.5}, "atoms_in_ωB97X-D3(BJ)_Å": "Si 0.000 0.000 0.000; C -2.713 -0.085 0.182; N -1.446 -0.323 0.853; C -1.589 -0.824 2.209; H -2.537 0.289 -0.839; H -3.318 0.666 0.723; H -3.309 -1.013 0.110; H -2.140 -1.782 2.217; H -0.600 -0.982 2.656; H -2.152 -0.108 2.835; C 2.510 -0.328 0.924; O 1.116 -0.418 1.161; H 2.971 -1.323 1.040; H 2.734 0.044 -0.093; H 2.968 0.358 1.655", "run_times": ["ωB97X-D3(BJ) relaxations of a neutral species, with its vibrations, and its single points in four functionals and with spin–orbit coupling, and its ions at that structure, its Hartree–Fock orbitals and its dipole in small fields, in PySCF (15 atoms): 296 s on 8 vCPUs (AMD EPYC).", "ωB97X-D3(BJ) single points of a neutral and its cation, with the neutral's Hartree–Fock orbitals and G0W0 levels, in PySCF (15 atoms): 59 s on 4 vCPUs (AMD EPYC)."]}